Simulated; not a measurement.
{"formula": "La4GeP2", "space_group": "Cmcm", "property": "plasma frequency and Fermi velocity", "method": {"name": "r²SCAN+rVV10", "program": "The DFT code and BoltzTraP2 26.3.1", "known_error": "In our tests on 28 metals, its plasma frequencies missed the measured ones by 13% in the median and were mostly too high, most of all in the magnets Fe and FeSn, at 1.7 and 2.6 times the measured."}, "notes": ["BoltzTraP2 interpolated the bands from 648 irreducible k-points. The sums over the Fermi surface are at 300 K, without spin–orbit coupling. The plasma frequency is Drude's, unscreened. All electrons are taken to have one mean free path λ, which isn't calculated. Correlations that make electrons heavier are left out.", "These are the figures of the magnetic order that is given, and can change much with that order."], "values": {"plasma_frequency_eV": 1.94, "rms_fermi_velocity_1e5_m_per_s": 2.87, "resistivity_times_mean_free_path_1e-16_ohm_m2": 40.0, "lowest_plasma_frequency_eV": 0.45, "highest_plasma_frequency_eV": 2.5, "resistivity_times_mean_free_path_along_best_axis_1e-16_ohm_m2": 23.4, "resistivity_times_mean_free_path_along_worst_axis_1e-16_ohm_m2": 501}, "structure": {"cell": {"a": 4.279, "b": 13.794, "c": 14.202}, "sites": [["La", "4a", 0, 0, 0], ["La", "4c", 0, 0.4496, 0.25], ["La", "8f", 0, 0.2738, 0.6229], ["Ge", "4c", 0, 0.1073, 0.25], ["P", "8f", 0, 0.3625, 0.0609]], "relaxed_in": "r²SCAN+rVV10", "starting_structure": "a calculated one from the Alexandria database"}, "ground_state": {"method": "r²SCAN+rVV10", "program": "dft", "energy_above_hull_meV_per_atom": 36, "magnetic_order": "antiferromagnetic"}, "notes_on_the_results": {"notes": ["The plasma frequency is 2.50 eV along a, 2.21 along b and 0.45 along c, with a root mean square of 1.94. On their own k-mesh, these sums have 0.53 states per eV and atom at the Fermi level.", "The resistivity times λ is 23.4 × 10⁻¹⁶ Ω m² along a, 33.0 along b and 501 along c, with a harmonic mean of 40.0.", "The remaining notes are on the crystal's structure and ground state.", "Each spin is spread over several atoms or lies between them. The spin density's absolute value adds up to 0.84 μB per formula unit, and the moments within atomic spheres, without their signs, to 0.19. The state that counts as parallel spins has a net moment of 0.80 μB per formula unit. DFT often gives a metal weak moments that the real one lacks, so this one's may not be real."]}, "run_times": {"this_property": ["r²SCAN+rVV10 single point with band energies (14 atoms, 240 k-points, bands at 50 k-points, spin-polarised): 7.3 min on 4 vCPUs (Intel Xeon).", "r²SCAN+rVV10 single point with band energies, 6 runs (14 atoms, 240 k-points, spin-polarised): from 3.1 min (bands at 320 k-points) to 5.9 min (bands at 648 k-points) on 16 vCPUs (Intel Xeon), summing to 23 min.", "BoltzTraP2, band interpolation and Boltzmann transport, 4 runs (14 atoms, 14 bands): from 4 s (50 irreducible k-points) to 11 s (648 irreducible k-points) on 4 vCPUs, summing to 24 s.", "Together these used 6.6 vCPU-hours."]}}